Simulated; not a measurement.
{"formula": "ScTiAu4", "space_group": "P4/mmm", "property": "a calculation that gave no result", "of": {"calculation": "magnetocrystalline anisotropy", "settings": {"functional": "r2SCAN", "self-consistent": false}}, "method": {"name": "magnetocrystalline anisotropy, for the crystal as relaxed in r²SCAN", "program": "dft"}, "notes": ["The remaining notes are on the crystal's structure and ground state.", "r²SCAN can give a metal moments that are too large, or that the real one lacks, and can choose the wrong order."], "caution": "The crystal's structure or ground state is in some doubt; see the notes after the results.", "structure": {"cell": {"a": 3.484, "c": 8.674}, "sites": [["Sc", "1a", 0, 0, 0], ["Ti", "1d", 0.5, 0.5, 0.5], ["Au", "2g", 0, 0, 0.3393], ["Au", "2h", 0.5, 0.5, 0.1678]], "relaxed_in": "r²SCAN", "starting_structure": "a calculated one from the Alexandria database"}, "ground_state": {"method": "r²SCAN", "program": "dft", "energy_above_hull_meV_per_atom": 6, "magnetic_order": "antiferromagnetic", "kind_of_order_is_decided_in_this_method": false}, "notes_on_the_results": {"notes": ["The anisotropy is not settled, since the spins' response to spin–orbit coupling could not be solved.", "The remaining notes are on the crystal's structure and ground state.", "The magnetic order is undecided, since the lowest states are too close to rank with confidence."]}, "run_times": {"this_calculation": ["r²SCAN single point with force-theorem magnetic anisotropy (12 atoms, 363 k-points, spin-polarised): 46 s on 16 vCPUs (AMD EPYC).", "pymatgen, Ewald sums of magnetic dipoles: 1 s on 4 vCPUs (Intel Xeon).", "r²SCAN single point with force-theorem magnetic anisotropy, stopped by an error (12 atoms, 363 k-points, 2,904-point k-mesh for the non-self-consistent bands, spin-polarised): 2.9 min on 16 vCPUs (AMD EPYC).", "Together these used 59 vCPU-minutes."]}}